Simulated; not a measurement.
{"formula": "MnNb3Se6", "space_group": "P6_322", "property": "Bader charges", "method": {"name": "r²SCAN, with Bader's analysis of the density", "program": "our DFT code", "known_error": "In our tests on over 100 crystals, our DFT code's and VASP's mean charges of an element differed by 0.01 e in the median, and by about 0.3 e at most, in perchlorates, where our DFT code's match a calculation with all the electrons."}, "notes": ["A Bader charge is not an oxidation state: in a salt it's usually smaller, and in an alloy it also counts how the atoms share the space.", "Our own script averages the atoms' charges, and gives any maximum of the density on a bond between two like atoms of a non-metal or metalloid to those atoms.", "Electrons between the atoms, as in an electride, count as an atom's unless the density has a maximum there.", "The remaining notes are on the crystal's structure and ground state.", "Without a U, r²SCAN can turn an insulating sulfide or selenide with moments into a metal, as r²SCAN did GaV₄S₈ in our tests, though most such metals had no gap in HSE06 either.", "r²SCAN can give a metal moments that are too large, or that the real one lacks, and can choose the wrong order."], "values": {"mean_charges_e": {"Mn": 1.17, "Nb": 1.42, "Se": -0.9}, "mean_basin_volumes_Å3": {"Mn": 11.8, "Nb": 14.4, "Se": 25.9}}, "structure": {"cell": {"a": 6.076, "c": 13.158}, "sites": [["Mn", "2c", "1/3", "2/3", 0.25], ["Nb", "2a", 0, 0, 0], ["Nb", "4f", "1/3", "2/3", 0.0008], ["Se", "12i", 0.006, 0.3337, 0.8744]], "relaxed_in": "r²SCAN", "starting_structure": "a calculated one from the Materials Cloud three-dimensional crystals database, as copied in the data set Massive Atomic Diversity"}, "ground_state": {"method": "r²SCAN", "program": "our DFT code", "energy_above_hull_meV_per_atom": 0, "magnetic_order": "ferromagnetic"}, "run_times": {"this_property": ["Our DFT code, r²SCAN single point with Bader charges (20 atoms, 240 k-points, spin-polarised): 1.8 min on 16 vCPUs (AMD EPYC)."]}}